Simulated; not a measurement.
{"formula": "Ba2CaMg2", "space_group": "P2_1/m", "property": "electric field gradients and quadrupole couplings", "method": {"name": "r²SCAN", "program": "dft", "known_error": "In our tests on 74 crystals, none a known magnet or with a U, 83 quadrupole couplings lay typically 10% from the measured ones, but small ones can be far off, and in four salts with nearly degenerate d orbitals Fe's Mössbauer splittings were mostly 1.6 to 3 times too large."}, "notes": ["The gradients are for atoms at rest. Vzz is the tensor's principal value of largest size. A coupling is the size of eQVzz/h, for the isotope's tabulated quadrupole moment Q (Stone, IAEA, INDC(NDS)-0833, 2021). A site's number counts its element's sites in the structure's order.", "The gradients are those of the magnetic state, whose order, uneven filling of the orbitals or slight distortion can give a site a gradient or an asymmetry that the structure's symmetry forbids. Where it makes a site's atoms differ, the largest is given. An NQR line leaves out the hyperfine field of that order, which would split it."], "caution": "Some of these results are doubtful; see the notes after them.", "values": {"sites": {"Ba1": {"Vzz_1e21_V_per_m2": -5.64, "asymmetry": 0.48, "isotope": "137Ba", "quadrupole_coupling_size_MHz": 32.2, "highest_NQR_line_MHz": 16.7}, "Ba2": {"Vzz_1e21_V_per_m2": 2.95, "asymmetry": 0.27, "isotope": "137Ba", "quadrupole_coupling_size_MHz": 16.8, "highest_NQR_line_MHz": 8.52}, "Ca": {"Vzz_1e21_V_per_m2": 1.88, "asymmetry": 0.15, "isotope": "43Ca", "quadrupole_coupling_size_MHz": 1.85, "highest_NQR_line_MHz": 0.396}, "Mg1": {"Vzz_1e21_V_per_m2": 0.52, "asymmetry": 0.04, "Vzz_axis": "at 86° to its shortest bond (to Mg)", "isotope": "25Mg", "quadrupole_coupling_size_MHz": 2.48, "highest_NQR_line_MHz": 0.745}, "Mg2": {"Vzz_1e21_V_per_m2": 0.47, "asymmetry": 0.42, "Vzz_axis": "at 89° to its shortest bond (to Mg)", "isotope": "25Mg", "quadrupole_coupling_size_MHz": 2.28, "highest_NQR_line_MHz": 0.663}}}, "structure": {"cell": {"a": 7.833, "b": 5.914, "c": 9.777, "beta": 108.65}, "sites": [["Ba", "2e", 0.113, 0.25, 0.3984], ["Ba", "2e", 0.14, 0.25, 0.9245], ["Ca", "2e", 0.562, 0.25, 0.7669], ["Mg", "2e", 0.5975, 0.25, 0.4328], ["Mg", "2e", 0.6156, 0.25, 0.1247]], "relaxed_in": "r²SCAN", "starting_structure": "a calculated one from the Alexandria database"}, "ground_state": {"method": "r²SCAN", "program": "dft", "energy_above_hull_meV_per_atom": 64, "magnetic_order": "ferromagnetic"}, "notes_on_the_results": {"notes": ["At Ba1, Ba2 and Ca, a coarser mesh of k-points may change the gradient by up to a quarter, or by 0.04 × 10²¹ V/m² where it is small.", "The remaining notes are on the crystal's structure and ground state.", "DFT often gives a metal weak moments that the real one lacks, so this one's may not be real."]}, "run_times": {"this_property": ["r²SCAN single point with electric field gradients, 2 runs (10 atoms, spin-polarised): 6.9 min (432 k-points) and 15 min (972 k-points) on 16 vCPUs (AMD EPYC)."]}}